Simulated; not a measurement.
{"formula": "K2Ta2O3F6", "space_group": "Pnma", "property": "effective masses", "method": {"name": "r²SCAN without spin–orbit coupling or phonons, as the bare bands' conductivity masses, averaged over each edge's carriers at 300 K", "program": "The DFT code and BoltzTraP2 26.3.1", "known_error": "In our tests against HSE06 with spin–orbit coupling, r²SCAN's mean masses were 8% off for the electrons of 12 semiconductors and 13% off for the holes of nine, which were mostly too light."}, "notes": ["A carrier's mass is the harmonic mean over directions.", "The distance to the next band is the least at one k-point, among the states within 0.1 eV of the edge.", "Spin–orbit coupling on its heavy atoms can change the masses markedly.", "Values are capped at 50 mₑ. A heavier mass is only rough, and the interpolation's noise can make it far too light.", "Coordinates of k are in the reciprocal axes of the conventional cell.", "The remaining notes are on the crystal's structure and ground state.", "In a wide-gap oxide of Ti, V, Nb, Ta, Mo or W, the gap in r²SCAN is typically 0 to 15% below the measured edge of absorption, by our tests.", "With spin–orbit coupling a gap in r²SCAN is usually too narrow, so it needn't be nearer the real one than the gap without."], "caution": "Some of these results are doubtful; see the notes after them.", "structure": {"cell": {"a": 10.192, "b": 5.598, "c": 14.405}, "sites": [["K", "4c", 0.0615, 0.25, 0.0985], ["K", "4c", 0.2551, 0.25, 0.7906], ["Ta", "4c", 0.2198, 0.25, 0.5081], ["Ta", "4c", 0.4348, 0.25, 0.1507], ["O", "4c", 0.1063, 0.25, 0.4025], ["O", "8d", 0.1337, -0.0011, 0.573], ["F", "4c", 0.2655, 0.25, 0.2187], ["F", "4c", 0.3573, 0.25, 0.6051], ["F", "8d", 0.0132, 0.5124, 0.7436], ["F", "8d", 0.1634, 0.5142, 0.9471]], "relaxed_in": "r²SCAN", "starting_structure": "a measured one from the Crystallography Open Database"}, "values": {"electron_mass_mₑ": 2.5, "electron_masses_by_direction_mₑ": {"along b": 0.85, "along a": "over 50", "along c": "over 50"}, "electron_density_of_states_mass_mₑ": 9.7, "effective_density_of_conduction_states_at_300_K_per_cm3": 7.6e+20, "conduction_bottom_at": "zone-boundary point k = (0.5, 0, 0)", "distance_to_the_next_conduction_band_eV": 0.0, "hole_mass_mₑ": 1.8, "hole_masses_by_direction_mₑ": {"along b": 0.62, "along c": "over 50", "along a": "over 50"}, "hole_density_of_states_mass_mₑ": 8.1, "effective_density_of_valence_states_at_300_K_per_cm3": 5.7e+20, "valence_top_at": "Γ", "distance_to_the_next_valence_band_eV": 0.0}, "ground_state": {"method": "r²SCAN", "program": "dft", "energy_above_hull_meV_per_atom": 0, "magnetic_order": "none"}, "notes_on_the_results": {"notes": ["Electrons, whose edge lies at the zone-boundary point k = (0.5, 0, 0): 0.85 mₑ along b, 420 along a and over 670 along c, with a harmonic mean of 2.53. Their density-of-states mass, with all bands and valleys, is 9.74 mₑ. Two bands meet at the edge, to within 5 meV.", "The valence band comes within 0.02 eV of its top at the zone-boundary point k = (0.5, 0, 0) too.", "Holes, whose edge lies at Γ: 0.62 mₑ along b, 1300 along c and 1300 along a, with a harmonic mean of 1.85. Their band comes within 0.02 eV of that edge at the zone-boundary point k = (0.5, 0, 0), where the gap counts as direct. Their density-of-states mass, with all bands and valleys, is 8.06 mₑ. At the edge's own wavevector, the next band lies 0.01 eV lower. Among the states within 0.1 eV of the edge, that vertical distance falls to zero.", "With spin–orbit coupling the conduction bottom is at Γ, so the electrons' masses may differ from these.", "With spin–orbit coupling the valence top is at a point near k = (0.33, 0, 0), so the holes' masses may differ from these.", "The remaining notes are on the crystal's structure and ground state.", "The ground state's band edges weren't searched for again with spin–orbit coupling, so its gap with that may be too wide."]}, "run_times": {"this_property": ["r²SCAN single point with band energies, 6 runs (52 atoms, 12 k-points): from 17 s (bands at 18 k-points) to 2.3 min (bands at 320 k-points) on 16 vCPUs (AMD EPYC), summing to 8.8 min.", "r²SCAN single point with band energies (52 atoms, 12 k-points, bands at 1 k-point): 24 s on 4 vCPUs (Intel Xeon).", "BoltzTraP2, band interpolation and Boltzmann transport (52 atoms, 16 bands, 600 irreducible k-points): 8 s on 4 vCPUs (AMD EPYC).", "Together these used 2.4 vCPU-hours."]}}